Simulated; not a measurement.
{"formula": "LaPdSb", "space_group": "P6_3/mmc", "property": "thermal expansion", "method": {"name": "harmonic phonons by finite displacements in r²SCAN+rVV10", "program": "Our DFT code for the forces and phonopy 4.13 for the interpolation, with our own scripts for the force constants and sums", "known_error": "In our tests of r²SCAN, 11 of 136 crystals with a measured structure had an imaginary mode, and in 7 crystals whose lowest mode was at 20i to 73i cm⁻¹, VASP's lay within 9 cm⁻¹ of it."}, "notes": ["The electrons are smeared by 0.15 eV, which weakens any anomaly that comes from the Fermi surface.", "In a metal an imaginary mode can depend on the functional: in our test on a compound without moments, one of about 70i cm⁻¹ in r²SCAN was a real 75 in PBEsol.", "The k-points can move a metal's low modes far: in our tests a denser mesh raised one by half in one metal, and made a large imaginary one real in another.", "The values leave out spin–orbit coupling."], "caution": "Some of these results are doubtful; see the notes after them.", "structure": {"cell": {"a": 4.612, "c": 8.206}, "sites": [["La", "2a", 0, 0, 0], ["Pd", "2c", "1/3", "2/3", 0.25], ["Sb", "2d", "1/3", "2/3", 0.75]], "relaxed_in": "r²SCAN+rVV10", "starting_structure": "a calculated one from the Materials Project"}, "values": {"mean_linear_expansion_at_300_K_1e-6_per_K": null}, "ground_state": {"method": "r²SCAN+rVV10", "program": "our DFT code", "energy_above_hull_meV_per_atom": 0, "magnetic_order": "none"}, "notes_on_the_results": {"notes": ["No expansion was calculated, since the quasi-harmonic approximation needs every phonon to be real.", "The imaginary modes weren't calculated again with more k-points, although too few can make one where the bands are steep.", "There are imaginary modes at 1 of the 4 wavevectors that were calculated. The lowest calculated mode is 33i cm⁻¹ at Γ. It has 63% of its kinetic energy on Pd and 35% on Sb, and moves the atoms mostly along c. Pd moves furthest. So the crystal, as calculated, would distort at 0 K, unless zero-point motion prevents it. Heat can make such a structure stable, which harmonic phonons can't show."]}, "run_times": {"this_property": ["Our DFT code, r²SCAN+rVV10 single point (6 atoms, 864 k-points): 22 s on 4 vCPUs (AMD EPYC).", "Our DFT code, r²SCAN+rVV10 single point, 15 runs: from 30 s (6 atoms, 864 k-points) to 81 s (12 atoms, 432 k-points) on 16 vCPUs (AMD EPYC), summing to 13 min.", "phonopy, phonon spectrum and thermal properties from given force constants (6 atoms): 2 s on 4 vCPUs (AMD EPYC).", "phonopy, phonon density of states from given force constants (6 atoms): 2 s on 4 vCPUs (AMD EPYC).", "Together these used 3.6 vCPU-hours."]}}